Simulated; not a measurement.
{"formula": "AgBSe2", "space_group": "I-42d", "property": "vacancy", "of": {"defect": "Ag vacancy", "charge": 0}, "method": {"name": "r²SCAN supercell, relaxed in a fixed cell", "program": "dft", "known_error": "In 25 pure metals the vacancy's energy was 0.3 eV from the measured one on average and up to 1.1 eV off, and five vacancies other than O's in compounds with a gap were 0.2 to 1.1 eV too low; no alloy or metallic compound was checked, and of magnetic compounds only two oxides, whose O vacancies were 0.3 and 0.9 eV too high."}, "notes": ["It is in a supercell of 64 atoms that repeats every 11.6 Å.", "In the compound the chemical potential of Ag is at most its element's, and wherever it is lower, the vacancy costs less by as much.", "This functional tends to spread holes that may really be localised, with a distortion and a deep level, and no starting structure was made to localise a single one.", "Only the neutral defect was calculated, though in a crystal with a gap a charged one may cost less.", "The remaining notes are on the crystal's structure and ground state.", "r²SCAN puts Cu's and Ag's filled d levels too high, so such a compound's gap is typically 0.6 to 1.1 eV too narrow, and can close."], "caution": "Some of these results are doubtful; see the notes after them.", "values": {"formation_energy_with_its_atom_put_in_its_element_eV": 0.25, "the_same_with_no_atom_moved_eV": 0.57, "element_as": "fcc Ag (space group Fm-3m)", "change_of_net_moment_muB": null}, "structure": {"cell": {"a": 5.79, "c": 9.119}, "sites": [["Ag", "4a", 0, 0, 0], ["B", "4b", 0, 0, 0.5], ["Se", "8d", 0.3302, 0.25, 0.125]], "relaxed_in": "r²SCAN", "starting_structure": "a calculated one from the Alexandria database"}, "ground_state": {"method": "r²SCAN", "program": "dft", "energy_above_hull_meV_per_atom": 54, "magnetic_order": "none"}, "notes_on_the_results": {"notes": ["Relaxing moves the nearest atoms: 4 Se by 0.14 Å inwards.", "It has no moment in this cell, where both spins share an odd number of electrons equally, though a lone vacancy would have at least one unpaired. The crystal's gap in r²SCAN is 2.14 eV, and the vacancy leaves 1.0 holes in the valence band or near it. Electrons or holes crowd the band of so small a cell, and an estimate of that, 0.10 eV, has been taken off the energy. Even so, the vacancy's energy can lie 0.5 eV from a lone one's.", "A learned potential (PET-OMat) gave DFT its first guess, and found no other low minimum by pushing the atoms around this vacancy."]}, "run_times": {"this_property": ["The learned potential PET-OMat, relaxations of a supercell with a vacancy (63 atoms, 1 defect position): 38 s on 16 vCPUs (AMD EPYC).", "r²SCAN relaxation in a fixed cell, 2 runs (9 k-points): 30 s (64 atoms, 5 steps) and 35 s (63 atoms, 4 steps) on 16 vCPUs (AMD EPYC).", "r²SCAN single point, 4 runs (63 atoms): from 17 s (9 k-points) to 38 s (9 k-points, spin-polarised) on 16 vCPUs (AMD EPYC), summing to 1.9 min.", "r²SCAN single point, 2 runs (8 atoms): 5 s (72 k-points) and 6 s (128 k-points) on 4 vCPUs (AMD EPYC).", "Together these used 59 vCPU-minutes.", "Its runs, timed or not, include those on the perfect crystal, but not any shared ones behind its element's energy."]}}